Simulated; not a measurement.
{"formula": "Co2Ni3Cu", "space_group": "P-3m1", "property": "magnetic ground state among collinear orders", "method": {"name": "r²SCAN", "program": "dft", "known_error": "On metals of V to Ni other than oxides and halides in our tests, it told rightly whether a magnet has a net moment or is an antiferromagnet in 82 of 96, made strong magnets' net moments 14% too large on average, and gave moments to 13 of 22 that have no magnetic order. Its competing phases and elements may have used any of our builds. Put on one zero, their energies agreed within 0.13 meV per atom in nine of ten, but about one magnetic run in fifty ended in another state."}, "notes": ["The moments are spins alone, and a site's is that within a sphere whose radius is about 0.4 of its atom's shortest bond.", "A label such as Co1 counts that element's sites, in the structure's order.", "Moments that are too large can reverse the polarisation's sign, as they do in iron.", "r²SCAN puts the magnetic metals Cr, Fe and Co too low in energy beside many of their compounds, so one that has been made can seem unstable, most of all where that element is among its competing phases.", "In our tests r²SCAN made most magnetic metals' net moments too large, a few by over half. A weak moment can be several times too large, and even a large one may not be real."], "caution": "Some of these results are doubtful; see the notes after them.", "values": {"magnetic_order": "ferromagnetic", "kind_of_order_is_decided_in_this_method": true, "net_moment_μB_per_formula_unit": 5.69, "magnetisation_T": 1.03, "site_moments_μB": {"Co1": 2.01, "Co2": 1.99, "Ni": 0.69, "Cu": 0.05}, "spin_polarisation_at_fermi_level_percent": -64, "list_of_orders": [{"order": "parallel spins", "energy_meV_per_magnetic_atom": 0}, {"order": "spins opposed in none of the Co1–Ni pairs at 2.46 Å, none of the Co2–Ni pairs at 2.47 Å and 1/4 of the Ni–Ni pairs at 2.50 Å", "energy_meV_per_magnetic_atom": 11.1}, {"order": "spins opposed in none of the Co1–Ni pairs at 2.46 Å, none of the Co2–Ni pairs at 2.47 Å and half of the Ni–Ni pairs at 2.50 Å", "energy_meV_per_magnetic_atom": 22}]}, "structure": {"cell": {"a": 4.944, "c": 6.094}, "sites": [["Co", "1a", 0, 0, 0], ["Co", "3e", 0.5, 0, 0], ["Ni", "6i", 0.1652, 0.8348, 0.3302], ["Cu", "2d", "1/3", "2/3", 0.6611]], "relaxed_in": "r²SCAN", "starting_structure": "a calculated one from the Alexandria database"}, "ground_state": {"method": "r²SCAN", "program": "dft", "energy_above_hull_meV_per_atom": 70}, "notes_on_the_results": {"notes": ["By their coarse meshes of k-points, the list's energies can be several meV off.", "The polarisation is averaged over about 0.1 eV, and is negative since it favours the minority spin.", "This is the lowest state found from 12 collinear starts. The list's distances and energies, per Co or Ni atom, are from rougher runs with fewer k-points, on the structure relaxed from parallel spins. With the two compared states relaxed and with the full k-points, the best other state of short period (spins opposed in none of the Co1–Ni pairs at 2.46 Å, none of Co2–Ni at 2.47 Å and half of Ni–Ni at 2.50 Å) lies 23 meV per Co or Ni atom higher. An order that turns over less often, as with two layers up and two down, or unevenly, as with one spin in four, lies closer to parallel spins, at +10.4 meV per Co or Ni atom with the full k-points, but isn't counted as the best other state. The list leaves out further states, from +76 up."]}}